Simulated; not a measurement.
{"formula": "Ca3Rh2Zn3", "space_group": "Cmcm", "property": "orbital make-up of the electronic states", "method": {"name": "r²SCAN, with Löwdin's projections of the states", "program": "our DFT code", "known_error": "In our tests on 61 crystals, our DFT code and VASP agreed within 0.05 eV on a centre and 1 point on a share nine times in ten, but another choice of orbitals often changes a share by 10 to 60% of itself, and typically moves a centre by 0.1 eV, or by 0.3 for an early metal's d and 0.7 for a metal's p."}, "notes": ["Our DFT code projects the states on free atoms' orbitals, made orthogonal by Löwdin's method, and our own script averages over energy, so counts and shares are approximate.", "A shell's centre is the mean energy of the middle 80% of its filled states, over all its element's atoms, and its marks are the means around their 10% and 90% points. Its count includes its share of the bonds, so a formally empty shell has one too.", "In our tests against measurement (in arXiv:1505.05245 and arXiv:2007.11150), r²SCAN put the d states of Zn and Cd 1.6 to 3.2 eV too high.", "Energies are from the Fermi level, and states are counted down to −12 eV, or −17 for Zn 3d. A shell may have gaps between its marks, so its centre is a mean and needn't be a level. Weight in a distant band can pull a mark far out, and the centre too.", "Densities of states are of both spins, and are converged to about 5%, except beside narrow peaks and in dips. Those at the Fermi level are averaged over about 0.1 eV, so beside a steep edge they take in its tail.", "The empty d shell of Ca is projected on for the shares, and not for the counts.", "The d shell of Ca is wide enough to take in part of the neighbours' states, so its weight at the Fermi level can be too high."], "caution": "Some of these results are doubtful; see the notes after them.", "values": {"filled_shells": {"Rh 4d": {"electrons_per_atom": 9.0, "centre_eV": -1.96, "lower_mark_eV": -3.3, "upper_mark_eV": -1.1}, "Zn 3d": {"electrons_per_atom": 10.0, "centre_eV": -7.2, "lower_mark_eV": -7.3, "upper_mark_eV": -7.0}}, "states_at_the_fermi_level_per_eV_per_atom": 0.45, "mean_states_per_eV_per_atom_in_ranges_from_the_fermi_level": {"−1.5 to 0 eV": 0.64, "−0.3 to 0 eV": 0.4, "0 to 0.3 eV": 0.4, "0 to 1.5 eV": 0.56}, "shares_at_the_fermi_level_percent": {"Ca 3d": 30, "Rh 4d": 24, "Zn 3d": 1, "the rest": 45}, "states_at_the_fermi_level_per_eV_per_atom_of_its_element": {"Ca 3d": 0.36, "Rh 4d": 0.43, "Zn 3d": 0.009}}, "structure": {"cell": {"a": 4.382, "b": 10.343, "c": 14.861}, "sites": [["Ca", "4c", 0, 0.1217, 0.25], ["Ca", "8f", 0, 0.4151, 0.1033], ["Rh", "8f", 0, 0.2863, 0.5991], ["Zn", "4c", 0, 0.8139, 0.25], ["Zn", "8f", 0, 0.1311, 0.0381]], "relaxed_in": "r²SCAN", "starting_structure": "a calculated one from the Alexandria database"}, "ground_state": {"method": "r²SCAN", "program": "our DFT code", "energy_above_hull_meV_per_atom": 14, "magnetic_order": "none"}, "notes_on_the_results": {"notes": ["Within 1.5 eV of the Fermi level the density of states, per eV and atom and averaged over about 0.1 eV, is highest (1.39) at −1.30 eV. It stays above half of that from −1.48 to −0.93 eV. Within 1.5 eV of the Fermi level it is lowest (0.36) at −0.25 eV.", "The rest of the states lies in shells that aren't named, such as most elements' outer s, or in no orbital, as between the atoms. At the Fermi level it is so large that the named shells are a poor description. Most metals' empty p shells aren't projected on, so their neighbours' counts and shares take in part of that weight.", "The remaining notes are on the crystal's structure and ground state.", "Another structure of this formula, one from Alexandria in space group Pnma, lies 10 meV per atom below the crystal."]}, "run_times": {"this_property": ["Our DFT code, r²SCAN single point with density of states, 2 runs (16 atoms, 243 k-points, 1,280-point k-mesh for the density of states): 77 to 82 s each on 16 vCPUs (Intel Xeon).", "Of these, the runs added for the analysis of the shells (methods run: r²SCAN) used 22 vCPU-minutes.", "Of these, the runs added for the analysis of the Fermi level (methods run: r²SCAN) used 21 vCPU-minutes.", "A calculation may also rest on runs that weren't added for it."]}}